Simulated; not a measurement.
{"formula": "LaIrPtAl5", "space_group": "Imm2", "property": "electric field gradients and quadrupole couplings", "method": {"name": "r²SCAN", "program": "dft", "known_error": "These runs use's own PAW data, which differ from the ground state's."}, "notes": ["The gradients are for atoms at rest. Vzz is the tensor's principal value of largest size. A coupling is the size of eQVzz/h, for the isotope's tabulated quadrupole moment Q (Stone, IAEA, INDC(NDS)-0833, 2021). A site's number counts its element's sites in the structure's order.", "Spin–orbit coupling is left out, which can move the gradients at and beside Ir and Pt. In our tests it moved some heavy elements' by next to nothing, and Bi's in Bi₂Se₃ by over half.", "At La, Pt, Al1, Al2 and Al3, a coarser mesh of k-points may change the gradient by up to a quarter, or by 0.04 × 10²¹ V/m² where it is small.", "We haven't compared a gradient at Pt with measurement, so the known error doesn't cover it."], "caution": "Some of these results are doubtful; see the notes after them.", "structure": {"cell": {"a": 4.114, "b": 7.282, "c": 9.951}, "sites": [["La", "2a", 0, 0, 0], ["Ir", "2b", 0, 0.5, 0.2379], ["Pt", "2b", 0, 0.5, 0.7602], ["Al", "2b", 0, 0.5, 0.0004], ["Al", "4d", 0, 0.1859, 0.6599], ["Al", "4d", 0, 0.1911, 0.3434]], "relaxed_in": "r²SCAN", "starting_structure": "a calculated one from the Open Quantum Materials Database"}, "values": {"sites": {"La": {"Vzz_1e21_V_per_m2": 17.6, "asymmetry": 0.26, "isotope": "139La", "quadrupole_coupling_size_MHz": 87.9, "highest_NQR_line_MHz": 18.7}, "Ir": {"Vzz_1e21_V_per_m2": -0.96, "asymmetry": 0.68, "Vzz_axis": "along b", "isotope": "191Ir", "quadrupole_coupling_size_MHz": 19.0, "highest_NQR_line_MHz": 10.2}, "Pt": {"Vzz_1e21_V_per_m2": 3.71, "asymmetry": 0.22}, "Al1": {"Vzz_1e21_V_per_m2": -6.1, "asymmetry": 0.02, "isotope": "27Al", "quadrupole_coupling_size_MHz": 21.6, "highest_NQR_line_MHz": 6.49}, "Al2": {"Vzz_1e21_V_per_m2": 2.33, "asymmetry": 0.35, "isotope": "27Al", "quadrupole_coupling_size_MHz": 8.25, "highest_NQR_line_MHz": 2.42}, "Al3": {"Vzz_1e21_V_per_m2": -2.17, "asymmetry": 0.7, "isotope": "27Al", "quadrupole_coupling_size_MHz": 7.69, "highest_NQR_line_MHz": 2.14}}}, "ground_state": {"method": "r²SCAN", "program": "dft", "energy_above_hull_meV_per_atom": 33, "magnetic_order": "none"}, "notes_on_the_results": {"notes": ["At Ir, a coarser mesh of k-points changes the gradient by 15%.", "By Löwdin's projections in the DFT code, Ir's d orbitals hold 8.25 electrons, and dxy + dx²−y² − (dxz + dyz)/2 − dz² is +0.03, with z along the axis of Vzz. These counts move charge from anions to cations, so they compare only between sites with like neighbours, and to about 0.03 electron. A positive imbalance makes Vzz more positive, but uneven p orbitals, which aren't counted, often outweigh it.", "The gradient at Pt is what is left of large parts that cancel.", "The gradient at Ir is less sure than the known error says."]}, "run_times": {"this_property": ["r²SCAN single point with electric field gradients (8 atoms, 2,880 k-points): 1.7 min on 4 vCPUs (Intel Xeon).", "r²SCAN single point with electric field gradients on a coarser k-mesh as a check (8 atoms, 1,536 k-points): 33 s on 4 vCPUs (Intel Xeon).", "r²SCAN single point (8 atoms, 576 k-points): 24 s on 4 vCPUs (AMD EPYC).", "Together these used 11 vCPU-minutes."]}}